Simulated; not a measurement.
{"material": "amorphous Sb₂₇Se₇₃", "family": "selector and phase-change alloys", "design": {"base": "Se", "second": "Sb", "second_percent": 27, "third": null, "third_percent": 0, "fourth": null, "fourth_percent": 0}, "nominal_atomic_percent": {"Sb": 27.0, "Se": 73.0}, "method": "One cell of this glass. A learned potential (a NEP) made a melt of about 100 atoms at 1400 K. The DFT code then cooled it on r²SCAN+rVV10's own forces, from 1200 to 300 K at 14 K/ps under 0.3 GPa, at Γ, with large-core PAW datasets, a cutoff of 300 eV, a smearing of 0.15 eV, steps of 10 fs and a loose convergence of the electrons. It then relaxed the atoms and the volume at 0 K, with its usual datasets. One cell's values scatter about the glass's. The load was chosen to bring six trial glasses near their measured densities when a learned potential cooled them. So fast a quench leaves more disorder than a real glass has, and the composition may really crystallise or unmix. The DFT code calculated the cells in r²SCAN+rVV10 at Γ, without spin. A cell counts as relaxed if no force is over 0.15 eV/Å. A learned potential proposes how the ions follow a strain or a field, and directions in which it slides are pinned. That can leave one cell's modulus a fifth too high. The moduli are Voigt's averages, an upper bound. Neighbours are counted within 0.4 Å of the sum of their covalent radii but not across four-membered rings, and their means are over the atoms. The mean bond length averages each kind of bond's median. The formation energy is from the elements' crystals, in the same build and at the same cutoff but on their own k-meshes, with no correction. The electrons' responses are plain r²SCAN's. ε∞ and the Born charges are by perturbation theory, on a shifted 2×2×2 mesh. The spectrum is the DFT code's, of independent electrons on a 2×2×2 mesh, with the empty bands raised by HSE06's shift. Tauc's line is fitted where α is 100,000 to 400,000 per cm. The index is at 1550 nm, from that spectrum alone. The index leaves out the defects' absorption, below the Tauc gap or under 0.25 eV in r²SCAN. From that cut up to the foot of the range of Tauc's fit, or to 0.2 eV above the cut if that is higher, ε₂ is capped by a curve of Tauc's form, (1 − cut/E)², which is scaled to meet the spectrum there, so that ε₂ falls to zero with no step. That shape is a choice. The cut, and the share of ε₂ that the cap keeps, are the whole glass's. A nearly gapless cell's index can be a fifth from the others'. In plain r²SCAN this cell's gap is 1.17 eV at Γ, but 0.98 eV on the spectrum's mesh, so a gap at Γ overstates its band gap.", "check_against_measurements": "None of these values has been checked against measurements.", "atoms_in_the_cell": {"Sb": 28, "Se": 75}, "density_g_per_cm3": 4.883, "youngs_modulus_gpa": null, "mean_coordination": 2.291, "mean_bond_length_angstrom": 2.557, "formation_energy_ev_per_atom": -0.093, "static_dielectric_constant": 15.887, "refractive_index": 3.01, "tauc_gap_ev": 1.352, "bulk_modulus_gpa": null, "shear_modulus_gpa": null, "electronic_dielectric_constant": 9.252, "hse06_gap_between_levels_at_gamma_ev": 1.651, "failures": [], "structure_relaxed_by_dft": {"cubic_cell_side_angstrom": 14.696, "positions_angstrom": {"Sb": [[13.861, 1.826, 0.149], [1.625, 1.183, 7.404], [8.254, 14.114, 8.723], [1.187, 6.41, 5.372], [12.617, 1.848, 4.043], [9.954, 13.876, 4.819], [8.829, 11.502, 13.072], [7.983, 10.828, 2.605], [9.889, 7.538, 7.704], [11.702, 11.59, 8.146], [4.632, 11.677, 11.631], [6.526, 0.551, 4.884], [10.147, 7.509, 11.679], [1.832, 12.652, 9.611], [3.777, 0.621, 2.372], [14.325, 5.093, 2.219], [10.234, 0.981, 11.192], [11.54, 11.768, 1.197], [0.029, 3.569, 10.758], [3.15, 2.83, 13.252], [8.539, 3.678, 7.087], [7.291, 3.066, 12.739], [10.052, 7.784, 0.694], [6.213, 6.701, 1.194], [3.048, 7.326, 11.127], [1.767, 12.325, 4.836], [3.798, 4.538, 7.925], [7.415, 6.52, 4.685]], "Se": [[3.599, 10.13, 13.429], [5.905, 12.083, 1.472], [6.558, 0.942, 7.481], [9.447, 9.311, 5.848], [10.929, 4.427, 10.694], [3.897, 3.12, 3.071], [8.182, 2.473, 10.316], [1.091, 7.047, 12.853], [11.219, 2.95, 12.575], [7.764, 11.707, 7.784], [1.387, 8.611, 3.946], [2.231, 5.449, 1.377], [0.038, 8.352, 8.618], [11.149, 9.187, 13.437], [13.785, 3.369, 5.869], [12.874, 9.519, 9.409], [7.554, 12.839, 5.107], [1.38, 4.894, 8.969], [11.383, 1.196, 0.984], [5.106, 7.078, 3.475], [1.08, 0.09, 5.078], [7.733, 5.232, 9.082], [7.695, 9.093, 0.538], [14.324, 10.918, 12.326], [11.89, 13.648, 12.862], [6.173, 5.438, 12.327], [8.816, 0.281, 13.324], [3.321, 6.86, 6.786], [4.179, 12.297, 5.785], [10.112, 5.526, 6.018], [11.393, 10.648, 5.741], [8.946, 10.554, 9.542], [12.385, 3.344, 7.789], [10.374, 3.277, 1.258], [4.97, 3.848, 1.057], [3.261, 2.727, 6.104], [4.835, 8.215, 12.802], [9.2, 12.95, 1.696], [13.834, 7.005, 6.881], [13.789, 8.63, 3.418], [13.607, 13.08, 7.184], [9.074, 6.037, 13.485], [12.393, 6.164, 11.247], [10.797, 9.776, 2.606], [8.877, 1.495, 4.274], [0.102, 2.033, 2.592], [13.561, 4.366, 14.553], [8.293, 5.63, 2.335], [3.408, 14.202, 8.202], [7.209, 13.478, 12.408], [3.492, 10.65, 9.522], [14.207, 13.218, 12.349], [4.706, 10.279, 4.568], [7.327, 7.313, 7.99], [2.065, 7.472, 0.252], [1.57, 1.641, 11.457], [0.563, 11.39, 6.986], [7.033, 2.739, 1.484], [6.245, 0.466, 1.456], [2.463, 0.779, 0.182], [6.514, 4.246, 5.542], [2.825, 13.446, 11.96], [4.137, 4.916, 11.164], [10.476, 14.469, 7.367], [14.33, 10.281, 14.63], [13.439, 7.411, 1.408], [0.102, 13.532, 1.626], [4.259, 10.603, 2.289], [5.189, 1.641, 12.19], [1.246, 11.524, 1.028], [10.643, 12.289, 11.265], [7.661, 9.824, 11.437], [11.46, 4.057, 3.241], [13.094, 12.808, 3.08], [13.347, 1.825, 9.309]]}}, "notes_on_the_results": {"why_null": "Values of youngs_modulus_gpa, bulk_modulus_gpa and shear_modulus_gpa that aren't known to be sound are left out."}, "run_times": ["melt and quench on a learned NEP in LAMMPS, and an anneal on PET-MAD-S 1.6, of which only 4 hot melts are used here, 6 runs (97 to 103 atoms): 683 to 880 s each on 4 vCPUs (Intel Xeon).", "r²SCAN+rVV10 dynamics in the DFT code, for one of a quench's four stages, 16 runs (97 to 103 atoms): 2,332 to 11,401 s each on 16 vCPUs (AMD EPYC, Intel Xeon).", "r²SCAN+rVV10 relaxation, 4 runs (97 to 103 atoms): 112 to 478 s each on 8 vCPUs (AMD EPYC, Intel Xeon).", "r²SCAN+rVV10 elastic constants in the DFT code, with the ions' moves proposed by the learned potential PET-MAD-S 1.6, 4 runs (97 to 103 atoms): 311 to 478 s each on 16 vCPUs (Intel Xeon).", "r²SCAN optical spectrum and HSE06 levels in the DFT code, 4 runs (97 to 103 atoms): 157 to 425 s each on 16 vCPUs (AMD EPYC, Intel Xeon).", "r²SCAN response to a field in the DFT code, 4 runs (97 to 103 atoms): 343 to 728 s each on 16 vCPUs (AMD EPYC, Intel Xeon).", "r²SCAN+rVV10 force constants in the DFT code, along moves proposed by the learned potential PET-MAD-S 1.6, 4 runs (97 to 103 atoms): 193 to 362 s each on 16 vCPUs (AMD EPYC, Intel Xeon)."]}